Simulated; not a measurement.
{"formula": "Hg(AsF6)F", "space_group": "P2_1/c", "property": "electric field gradients and quadrupole couplings", "method": {"name": "r²SCAN+rVV10", "program": "dft", "known_error": "These runs use's own PAW data, which differ from the ground state's."}, "notes": ["The gradients are for atoms at rest. Vzz is the tensor's principal value of largest size. A coupling is the size of eQVzz/h, for the isotope's tabulated quadrupole moment Q (Stone, IAEA, INDC(NDS)-0833, 2021). A site's number counts its element's sites in the structure's order.", "Spin–orbit coupling is left out, which can move the gradients at and beside Hg. In our tests it moved some heavy elements' by next to nothing, and Bi's in Bi₂Se₃ by over half.", "We haven't compared a gradient at Hg with measurement, so the known error doesn't cover it.", "The remaining notes are on the crystal's structure and ground state.", "The gap of a halide in r²SCAN+rVV10 is typically 25 to 35% too narrow, by our tests.", "With spin–orbit coupling a gap in r²SCAN+rVV10 is usually too narrow, so it needn't be nearer the real one than the gap without."], "caution": "The crystal's structure or ground state is in some doubt; see the notes after the results.", "structure": {"cell": {"a": 7.121, "b": 9.446, "c": 7.824, "beta": 107.1}, "sites": [["Hg", "4e", 0.1972, 0.2503, 0.4087], ["As", "4e", 0.3232, 0.5691, 0.6989], ["F", "4e", 0.1521, -0.002, 0.3004], ["F", "4e", 0.1926, 0.7269, 0.6615], ["F", "4e", 0.1457, 0.1804, 0.6437], ["F", "4e", 0.1795, -0.0087, -0.0104], ["F", "4e", 0.4695, 0.6285, 0.9033], ["F", "4e", 0.4372, 0.0956, 0.2325], ["F", "4e", 0.4909, 0.6325, 0.5958]], "relaxed_in": "r²SCAN+rVV10", "starting_structure": "a measured one from the Crystallography Open Database"}, "values": {"sites": {"Hg": {"Vzz_1e21_V_per_m2": -32.7, "asymmetry": 0.15, "Vzz_axis": "towards a neighbouring F", "isotope": "201Hg", "quadrupole_coupling_size_MHz": 306, "highest_NQR_line_MHz": 153}, "As": {"Vzz_1e21_V_per_m2": 1.37, "asymmetry": 0.69, "isotope": "75As", "quadrupole_coupling_size_MHz": 10.3, "highest_NQR_line_MHz": 5.56}, "F1": {"Vzz_1e21_V_per_m2": 18.5, "asymmetry": 0.18}, "F2": {"Vzz_1e21_V_per_m2": 20.0, "asymmetry": 0.12}, "F3": {"Vzz_1e21_V_per_m2": 18.6, "asymmetry": 0.38}, "F4": {"Vzz_1e21_V_per_m2": 18.8, "asymmetry": 0.21}, "F5": {"Vzz_1e21_V_per_m2": 20.7, "asymmetry": 0.05}, "F6": {"Vzz_1e21_V_per_m2": 19.0, "asymmetry": 0.06}, "F7": {"Vzz_1e21_V_per_m2": 20.9, "asymmetry": 0.02}}}, "ground_state": {"method": "r²SCAN+rVV10", "program": "dft", "energy_above_hull_meV_per_atom": 0, "magnetic_order": "none"}, "notes_on_the_results": {"notes": ["The remaining notes are on the crystal's structure and ground state.", "Its volume ends 6% smaller than in the measured structure from which it began. The calculation leaves out thermal and zero-point expansion.", "The ground state's band edges weren't searched for again with spin–orbit coupling, so its gap with that may be too wide."]}, "run_times": {"this_property": ["r²SCAN+rVV10 single point with electric field gradients (36 atoms, 72 k-points): 41 s on 4 vCPUs (Intel Xeon)."]}}